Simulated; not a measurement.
{"formula": "K2Sc2Bi2O", "space_group": "I4/mmm", "property": "band gap", "method": {"name": "HSE06, without phonons or spin–orbit coupling, but for the values that name the coupling", "program": "dft", "known_error": "In our tests on 27 semiconductors to which it gave under 1 eV, HSE06 missed the measured gap by 0.2 eV on average."}, "notes": ["The change that spin–orbit coupling makes to the gap is from HSE06 made self-consistent with it.", "Coordinates of k are in the reciprocal axes of the conventional cell.", "The remaining notes are on the crystal's structure and ground state.", "The ground state's two gaps alone don't show whether spin–orbit coupling has inverted the bands."], "caution": "Some of these results are doubtful; see the notes after them.", "values": {"band_gap_eV": 0.22, "gap_type": "direct", "valence_top_at": "zone-boundary point k = (0, 0, 1)", "conduction_bottom_at": "zone-boundary point k = (0, 0, 1)", "least_direct_gap_eV": 0.22, "band_gap_with_spin_orbit_eV": 0.26, "gap_type_with_spin_orbit": "indirect, but nearly direct", "least_direct_gap_with_spin_orbit_eV": 0.29}, "structure": {"cell": {"a": 4.512, "c": 18.25}, "sites": [["K", "4e", 0, 0, 0.18], ["Sc", "4c", 0, 0.5, 0], ["Bi", "4e", 0, 0, 0.3871], ["O", "2a", 0, 0, 0]], "relaxed_in": "r²SCAN+rVV10", "starting_structure": "a calculated one from the Alexandria database"}, "ground_state": {"method": "r²SCAN+rVV10", "program": "dft", "energy_above_hull_meV_per_atom": 27, "band_gap_eV": 0.0, "band_gap_with_spin_orbit_eV": 0.07, "magnetic_order": "none"}, "notes_on_the_results": {"notes": ["The conduction bands are as low at Γ, to within 0.01 eV.", "In so narrow a gap the coupling may have inverted the bands, which this calculation doesn't check.", "The remaining notes are on the crystal's structure and ground state.", "The ground state's bands, in r²SCAN+rVV10, touch or overlap only slightly, and that functional can close a real gap."]}, "run_times": {"this_property": ["HSE06 single point with band energies, 3 runs (7 atoms, 72 k-points): from 9 s (bands at 2 k-points) to 23 s (bands at 3 k-points) on 16 vCPUs, summing to 54 s.", "HSE06+SOC single point with band energies, 7 runs (7 atoms, 72 k-points): from 54 s (bands at 1 k-point) to 4.5 min (bands at 15 k-points) on 16 vCPUs, summing to 19 min.", "Together these used 5.2 vCPU-hours."]}}